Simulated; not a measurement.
{"formula": "Sr3V2O3S4", "space_group": "P6_3", "property": "lattice thermal conductivity", "of": {"temperature_K": 600}, "method": {"name": "the phonons' Boltzmann equation with three-phonon, four-phonon and isotope scattering but none by spins, and wave-like tunnelling between branches, on forces from r²SCAN", "program": "The DFT code, phono3py 4.13 and FourPhonon 1.3, with our own scripts for the force constants", "known_error": "In our test of r²SCAN near 300 K on 7 crystals with such strongly damped phonons, it was typically a factor of 1.4 from the measured value, and mostly too low. None of those was a metal or a magnet, or held hydrogen."}, "notes": ["The crystal is taken as perfectly ordered, and any mixing of its elements on one kind of site, as in a solid solution, would usually lower the conductivity, and greatly if their masses differ widely.", "The conductivity is a mean over directions, for the perfect lattice as it is at 0 K, whether or not that survives to this temperature.", "The force constants were fitted to the forces in 58 randomly displaced supercells, without the long-range forces of Born charges, for which the crystal's gap in r²SCAN is too narrow.", "The forces are those of the ferromagnetic state that was calculated, at 0 K. Heat that the spins carry is left out, and so is their scattering of phonons. That scattering would lower the lattice's part, above all where the spins are disordered. In our test at 300 K, MnF₂, MnO and MnTe, and NiO and Fe₂O₃ with a U, came out at 0.7 to 1.4 times their measured conductivities, but Cr₂O₃ at 3.4 times.", "The strongest bonds set the cubic forces' share, which says little of a loosely held atom.", "The carriers' medians are weighted by the heat that each mode carries, and that of the free path needn't be the product of the other two. These medians follow whichever modes still carry the heat, so more scattering can raise them.", "Branches are counted from the lowest at each wavevector.", "The phonons' mesh has 225 wavevectors, and a listed mode's share of the heat is that of all its equivalent wavevectors together. The modes nearest Γ also stand for the longer waves that the mesh misses, so their shares, and those of the lowest frequencies, depend on the mesh. The four-phonon rates are sampled at random, so the lifetime and share of a mode that is scattered mostly that way can be far off.", "Tunnelling between branches is in the conductivity, and is left out of the shares of the heat and of the medians.", "An element's sites are numbered in the order in which the structure lists them.", "The heat capacity and the diffusivity too are the vibrations' alone.", "Wavevectors q are in the reciprocal axes of the conventional cell.", "The remaining notes are on the crystal's structure and ground state.", "r²SCAN can choose the wrong magnetic order, or give one to a crystal that really has none."], "caution": "Some of these results are doubtful; see the notes after them.", "structure": {"cell": {"a": 9.676, "c": 5.894}, "sites": [["Sr", "6c", 0.0643, 0.378, 0], ["V", "2a", 0, 0, 0.2733], ["V", "2b", "1/3", "2/3", 0.6319], ["O", "6c", 0.1491, 0.6109, 0.7332], ["S", "2b", "1/3", "2/3", 0.256], ["S", "6c", 0.0357, 0.2198, 0.5238]], "relaxed_in": "r²SCAN", "starting_structure": "a guess, made by putting other elements into another crystal's structure, and relaxing or resizing it with learned potentials"}, "values": {"conductivity_W_per_m_K": 0.83, "conductivity_by_axis_W_per_m_K": {"a": 0.7, "b": 0.7, "c": 1.1}, "isotopically_pure_conductivity_W_per_m_K": 0.84, "conductivity_in_100_nm_grains_W_per_m_K": 0.76, "conductivity_by_axis_within_one_100_nm_grain_W_per_m_K": {"a": 0.62, "b": 0.62, "c": 1.0}, "frequency_below_which_heat_is_carried_in_100_nm_grains_cm-1": {"50%": 44, "90%": 219}, "percent_of_heat_by_the_lowest_three_branches_in_100_nm_grains": 62, "lattice_thermal_diffusivity_mm2_per_s": 0.42, "isochoric_heat_capacity_MJ_per_m3_K": 1.98, "heat_carriers": {"median_free_path_nm": 7.9, "median_speed_km_per_s": 2.1, "median_lifetime_ps": 3.5, "percent_of_heat_capacity_that_carries_half_the_heat": 0.48}, "frequency_below_which_heat_is_carried_cm-1": {"50%": 35, "90%": 183}, "percent_of_heat_by_frequency_cm-1": {"0 to 50": 64, "50 to 100": 13, "100 to 150": 9, "150 to 200": 4, "200 to 250": 3, "250 to 300": 2, "over 300": 4}, "percent_of_heat_by_branch": {"1": 21, "2": 20, "3": 26, "4": 2, "5": 1, "6": 1, "7 to 72": 29}, "modes_that_carry_the_most_heat": [{"branch": 3, "at": "q = (1/5, 0, 0)", "equivalent_wavevectors": 6, "frequency_cm-1": 35, "speed_km_per_s": 4.1, "lifetime_ps": 8.8, "percent_of_heat": 12.5}, {"branch": 1, "at": "q = (1/5, 0, 0)", "equivalent_wavevectors": 6, "frequency_cm-1": 14, "speed_km_per_s": 2.2, "lifetime_ps": 16, "percent_of_heat": 6.7}, {"branch": 2, "at": "q = (1/5, 0, 1/9)", "equivalent_wavevectors": 12, "frequency_cm-1": 25, "speed_km_per_s": 2.2, "lifetime_ps": 9.7, "percent_of_heat": 6.5}, {"branch": 3, "at": "q = (1/5, 0, 1/9)", "equivalent_wavevectors": 12, "frequency_cm-1": 44, "speed_km_per_s": 3.7, "lifetime_ps": 3.6, "percent_of_heat": 6.5}, {"branch": 1, "at": "q = (1/5, 0, 1/9)", "equivalent_wavevectors": 12, "frequency_cm-1": 21, "speed_km_per_s": 2.1, "lifetime_ps": 7.6, "percent_of_heat": 4.6}, {"branch": 2, "at": "q = (1/5, 0, 0)", "equivalent_wavevectors": 6, "frequency_cm-1": 20, "speed_km_per_s": 2.2, "lifetime_ps": 9.9, "percent_of_heat": 4.0}, {"branch": 3, "at": "q = (0, 0, 1/9)", "equivalent_wavevectors": 2, "frequency_cm-1": 30, "speed_km_per_s": 4.4, "lifetime_ps": 8.7, "percent_of_heat": 3.8}, {"branch": 2, "at": "q = (0, 0, 1/9)", "equivalent_wavevectors": 2, "frequency_cm-1": 16, "speed_km_per_s": 2.6, "lifetime_ps": 12, "percent_of_heat": 1.9}], "heat_capacity_weighted_anharmonic_linewidth_percent_of_frequency": 6.1, "cubic_forces_at_classical_thermal_displacements_percent_of_harmonic": 24, "four_phonon_percent_of_heat_carrying_phonons_scattering": 18, "tunnelling_percent_of_conductivity": 36}, "ground_state": {"method": "r²SCAN", "program": "dft", "energy_above_hull_meV_per_atom": 0, "magnetic_order": "ferromagnetic", "kind_of_order_is_decided_in_this_method": false}, "notes_on_the_results": {"notes": ["The conductivity would be 16% higher without four-phonon scattering, and unchanged in the relaxation-time approximation.", "Our own correction for the longest sound waves, which phono3py's mesh samples poorly, gives 12% of the conductivity.", "The grains' walls are taken to scatter every phonon. The conductivity in grains includes 0.30 W/(m K) of tunnelling, which was calculated again with the walls' scattering added to the modes' widths. The values by axis within one grain include tunnelling.", "Tunnelling isn't calculated again for the mean values without four-phonon scattering and with one isotope of each element, but is held at 0.30 W/(m K).", "By the fitted force constants, the lowest optical mode at Γ is 65 cm⁻¹, with 37% of its kinetic energy on Sr, 27% on O, 19% on V (19% on V2) and 16% on S (13% on S1); and the lowest mode of the waves that double the cell, at M, is 36 cm⁻¹, with 66% of its kinetic energy on Sr, 15% on S and 10% on V. Under 40 cm⁻¹ the fit can be off by tens of cm⁻¹, and can hide a weak instability. A mode can be low because its atoms are heavy, so these shares needn't show which atom is held most loosely.", "At 600 K its phonons are strongly damped. Heat then also shifts their frequencies, which is left out, and can change the value by a third or more.", "A separate calculation of its harmonic spectrum, by frozen waves, found no imaginary mode at its own wavevectors.", "The remaining notes are on the crystal's structure and ground state.", "The magnetic order is undecided, since the lowest states are too close to rank with confidence.", "A distortion to a lower symmetry shifts atoms by up to 0.01 Å, which is averaged out in the structure that is given.", "Without a U, the gap in r²SCAN of a compound with moments on an open d shell can be several times too narrow."]}, "run_times": {"this_property": ["Drawing of randomly displaced supercells: 2 s on 4 vCPUs (Intel Xeon).", "r²SCAN single point, 62 runs (spin-polarised): from 1.9 min (72 atoms, 15 k-points) to 16 min (120 atoms, 24 k-points) on 16 vCPUs, summing to 6.5 h.", "phono3py and FourPhonon, phonon Boltzmann transport with three-phonon scattering and randomly sampled four-phonon processes, after a fit of force constants to given forces (24 atoms, 225 three-phonon q-points): 2.7 min on 16 vCPUs (AMD EPYC).", "Together these used 105 vCPU-hours."]}}